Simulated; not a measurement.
{"reaction": "[Ir(H₂O)₆]³⁺ + C₃H₄N₂ ⇌ [Ir(C₃H₄N₂)(H₂O)₅]³⁺ + H₂O", "what": "Binding of C₃H₄N₂, to give Ir(III) with 1 × imidazole, at a net charge of +3", "ligand": {"name": "imidazole", "as_a_neutral_molecule": "C₃H₄N₂", "SMILES_without_its_movable_protons,_and_with_its_donors_numbered": "c1c[n-:1]c[n:2]1"}, "about": "An equilibrium in water at 25 °C and infinite dilution, of the sort that decides what wet etches, cleans and polishes dissolve and keep in solution. A complex here has one central atom, and is given in its lowest form found, with whatever number of bound waters that has. Ions and ligands are crossed to fill series, so many of these species would really precipitate, polymerise or react further, or form too slowly to be seen, and none of that is considered.", "series": ["Binding of C₃H₄N₂, to give M(III) with 1 × imidazole, at a net charge of +3", "Binding of L, with a charge of 0, to give Ir(III) with 1 × L, at a net charge of +3", "Binding of C₃H₄N₂, to give Ir(III) with n × imidazole, at a net charge of +3"], "method": {"solvent": "There are two models of the water, both inside a continuum. The fuller one gives each solute 12 explicit outer waters, beyond any that are bound to its centre. The other has no outer waters. The continuum has no hydrogen bonds, and hydrates small or highly charged ions too weakly, so without outer waters a reaction that neutralises charge is often too favourable by many powers of ten.", "structures": "The learned potential OrbMol-v2, with a cheap continuum and corrections from DFT, searched the number of bound waters, the donors, the protons' places, the shape and the conformation. The lowest forms were then relaxed in B3LYP-D4 by PySCF, in C-PCM water with SMD's radii, with def2-SVP on H to F, def2-TZVP on heavier atoms (less the main groups' f functions), and diffuse functions on N, chalcogens and halogens. They were ranked by their free energy in ωB97M-V, the main method, less 8 kJ/mol for each bound water, which is our estimate of its gain from outer waters. The lowest was given outer waters, as were any close second and any likely form with one or two more bound waters, which may last only among outer ones. The lowest of those was then taken, by that method and the potential's vibrations, or by DFT's own where those were in doubt. It's used in every method. The model with no outer waters uses the form from which that cluster was begun, which needn't be its own lowest. Except under its clusters, a species is described below as it is with no outer waters.", "outer_waters": "The learned potential searched about 250 arrangements of the outer waters on that form, and B3LYP-D4 relaxed the whole of the likeliest cluster in which the solute keeps its protons and ligands. Its vibrations are from one-sided differences of DFT's forces, less the potential's estimate of their anharmonic error. A solute X has the chemical potential of X(H₂O)₁₂, less that of (H₂O)₁₂ at a twelfth of the liquid's concentration. One minimum so stands for the liquid's many arrangements. Bound waters may come off as it relaxes, which leaves more than 12 outer ones, and those further ones are subtracted at water's own chemical potential. The solute's conformation isn't searched again among the waters, so it may keep an inner hydrogen bond that they would really open. A free ligand, or an ion with only water's ligands, usually has the mean of two or three independent searches. Any CCSD(T) value with outer waters is ωB97M-V's, plus what CCSD(T) changes in the reaction without them, in which each proton is for this counted as H₃O⁺ less H₂O. There is none if a species has another form among the waters.", "free_energies": "All methods share the terms for nuclear motion: a rigid rotor with B3LYP-D4's unscaled harmonic vibrations, from differences of its forces, with Grimme's free-rotor entropy for modes under about 100 cm⁻¹. Small imaginary wavenumbers, which waters' nearly free turns often give, count as real. The terms include the spin's multiplicity and the symmetry number, which for a complex and its clusters is that of its donors on the nearest ideal polyhedron, halved if it's chiral and its ligand isn't. A linear complex has the whole molecule's, if that is larger. Other forms, conformers and orbital degeneracy aren't counted. Solutes are at 1 mol/L, and water is the pure liquid.", "energies": "Final energies are single points by PySCF, in the def2-TZVPD basis with density fitting, in SMD's continuum of water at 25 °C, with SMD18's radii for Br and I and at least 2 Å for each metal. Elements past Kr have def2's scalar-relativistic core potentials, and there is no other relativity, no spin–orbit coupling and no counterpoise correction. The second continuum is C-PCM, with 1.2 times the van der Waals radii (1.32 Å for H, and at least 2.4 Å for metals) and no surface tensions. The values in a vacuum are on the same structures. There most ions with two or more negative charges don't bind their last electrons, which only the basis holds in. CCSD(T) is a composite estimate of its basis limit in a vacuum, with ωB97M-V's solvation energy added: Hartree–Fock in quadruple zeta, MP2's correlation extrapolated from triple and quadruple zeta (both by PySCF), and Psi4's DLPNO-CCSD(T) less its local MP2 in triple zeta, with its normal cut-offs, but for a tight one on pairs and looser ones on triples. The bases are jun-cc-pV(n+d)Z for H, B to F and Al to Cl, cc-pwCVnZ for the d block, and aug-cc-pwCVnZ less its highest diffuse shell for the heavier p block, with core potentials from Cu on. The d block's outer cores and the heavier p block's d shells are correlated, and other cores are frozen. On 14 small reactions of ours, the local approximation was 0.014 eV (0.6% of their mean size) from canonical CCSD(T) on average, and at most 0.04 eV (3%), and bound every complex a little too weakly.", "water": "With outer waters, a water molecule's chemical potential is the step from (H₂O)₁₂ to (H₂O)₁₃, by the means of about 16 searches of each. Without them, it's that of one molecule in the continuum, at 55.34 mol/L.", "properties": "Charges, spins and Wiberg's bond orders are of ωB97M-V's orbitals in SMD, in intrinsic atomic orbitals that are built on the free atoms' Hartree–Fock orbitals. The frontier levels are that calculation's too, where the lowest empty one is often a diffuse state, and the dipole is about the centre of mass.", "tests": "Of 464 species that were searched again with twice the starts, 13 came out over 14 kJ/mol lower with outer waters, which is 2.5 powers of ten in a constant, and 13 as much higher. The largest fall was 25 kJ/mol. Of 925 searches of outer waters on ions that had several, 1 ended over 25 kJ/mol above their middle one, or the lower of two. Such a stray is left out, but wouldn't be noticed in a complex with a ligand, which nearly always has only one. In 189 reactions with no outer waters, ωB97M-V/def2-QZVPPD was 2.9 kJ/mol from the main method on average (4.2% of their free energies' mean size). In 189 reactions with no outer waters, ωB97M-V by Psi4 was 0.9 kJ/mol from the main method on average (1.3% of their free energies' mean size).", "runs": "The runs below include those on rival forms, whose warnings needn't apply to the forms that are used."}, "doubts": ["Some of these results are doubtful; see the notes after them."], "results": [{"model": "with 12 outer waters", "equation": "[Ir(H₂O)₆]³⁺ + C₃H₄N₂ ⇌ [Ir(C₃H₄N₂)(H₂O)₅]³⁺ + H₂O", "known_error": "Against 553 binding constants that were measured, or follow from measured constants, ωB97M-V's values with 12 outer waters were 2.5 powers of ten off on average (50% of their mean size), with a mean error of +1.8. The other methods' average misses were: PBE0-D3(BJ) 3.3, r²SCAN-D4 2.9, CCSD(T) 2.5 (on 131). Between like-charged cases that differ only in the ion or the ligand, the 2741 changes were off by 67% of their measured mean size, and 92% of the 1754 of a power of ten or more had the right sign. Within one oxidation state, the 2708 changes were off by 67% of their measured mean size, and 92% of the 1736 of a power of ten or more had the right sign. The check of ωB97M-V, whose marks were 2 powers of ten, 50% and 85%, was missed. For the 270 with a ligand that we class, like this one, as binding by one donor, the mean error was +0.3, with a standard deviation of 1.9. For the 24 with this ligand, the mean error was +1.0, with a standard deviation of 1.2. Too few have this case's charges or this ion to give an error for those.", "scatter": "Independent searches of one solute's outer waters scatter by about 6 kJ/mol, which here is a standard deviation of about 1.3 in the value.", "log₁₀ K of binding": {"ωB97M-V": 12.1, "PBE0-D3(BJ)": 12.7, "r²SCAN-D4": 12.4, "CCSD(T)": 13.4}, "agreement": "The 4 methods agree in sign, and span 1.3, or 11% of ωB97M-V's value. They share the structures and the model of the water, whose errors aren't in that spread."}, {"model": "with no outer waters", "equation": "[Ir(H₂O)₆]³⁺ + C₃H₄N₂ ⇌ [Ir(C₃H₄N₂)(H₂O)₅]³⁺ + H₂O", "known_error": "Against 553 binding constants that were measured, or follow from measured constants, ωB97M-V's values with no outer waters were 9.3 powers of ten off on average (185% of their mean size), with a mean error of +9.3. The other methods' average misses were: PBE0-D3(BJ) 10.0, r²SCAN-D4 10.1, LC-ωPBE-D3(BJ) 10.4, CCSD(T) 9.1 (on 188). Between like-charged cases that differ only in the ion or the ligand, the 2741 changes were off by 121% of their measured mean size, and 93% of the 1754 of a power of ten or more had the right sign. Within one oxidation state, the 2708 changes were off by 120% of their measured mean size, and 93% of the 1736 of a power of ten or more had the right sign. The check of ωB97M-V, whose marks were 2 powers of ten, 50% and 85%, was missed. For the 270 with a ligand that we class, like this one, as binding by one donor, the mean error was +6.9, with a standard deviation of 5.1. For the 24 with this ligand, the mean error was +1.2, with a standard deviation of 1.1. Too few have this case's charges or this ion to give an error for those.", "log₁₀ K of binding": {"ωB97M-V": 14.7, "PBE0-D3(BJ)": 16.0, "r²SCAN-D4": 15.7, "LC-ωPBE-D3(BJ)": 16.3, "CCSD(T)": 16.0}, "agreement": "The 5 methods agree in sign, and span 1.6, or 11% of ωB97M-V's value. They share the structures and the model of the water, whose errors aren't in that spread.", "in_another_continuum": {"ωB97M-V in C-PCM": 17.4}}], "free_energy's_parts_kJ_per_mol": {"ωB97M-V energy in a vacuum": -304.0, "ωB97M-V SMD solvation": 203.5, "B3LYP-D4 nuclear motion, with spin and symmetry": 16.8, "total with no outer waters": -83.7, "ωB97M-V change to the model with outer waters": 14.7, "total with 12 outer waters": -69.0}, "species": [{"species": "[Ir(H₂O)₆]³⁺", "spin": "singlet", "spins_tried": ["singlet"], "coordination_number": 6, "shape": "octahedral", "bonds_to_the_centre": [{"donor": "H₂O", "B3LYP-D4_lengths_Å": [2.059, 2.059, 2.06, 2.06, 2.06, 2.06], "ωB97M-V_bond_orders": [0.39, 0.39, 0.39, 0.39, 0.39, 0.39]}], "ωB97M-V_charges_e": {"Ir": 1.42, "H₂O, on average": 0.26}, "most_positive_proton": {"on": "O", "ωB97M-V_charge_e": 0.458, "B3LYP-D4_bond_length_Å": 0.976}, "ωB97M-V_levels_eV": {"highest filled": -10.728, "lowest empty": 0.213}, "ωB97M-V_dipole_D": 6.64, "ωB97M-V_SMD_solvation_energy_kJ_per_mol": -2016.6, "CCSD_T1_diagnostic": 0.0139, "B3LYP-D4_zero_point_energy_kJ_per_mol": 412.2, "B3LYP-D4_symmetric_stretch_of_the_bonds_to_the_centre_cm⁻¹": 523, "symmetry_number": 24, "searched": {"relaxations by the learned potential": 264, "constitutions ranked by DFT": 4, "forms that DFT began to relax": 5}, "its_clusters_with_outer_waters": [{"hydrogen_bonds_given_to_the_outer_waters": 12, "hydrogen_bonds_taken_from_them": 3, "ωB97M-V_charge_on_them_e": 0.99, "B3LYP-D4_bonds_to_the_centre_Å": {"H₂O": [2.054, 2.056, 2.067, 2.069, 2.071, 2.079]}, "ωB97M-V_chemical_potential_less_that_with_no_outer_waters_kJ_per_mol": -102.0}, {"hydrogen_bonds_given_to_the_outer_waters": 12, "hydrogen_bonds_taken_from_them": 2, "ωB97M-V_charge_on_them_e": 0.99, "B3LYP-D4_bonds_to_the_centre_Å": {"H₂O": [2.05, 2.05, 2.054, 2.073, 2.081, 2.084]}, "ωB97M-V_chemical_potential_less_that_with_no_outer_waters_kJ_per_mol": -105.2}, {"hydrogen_bonds_given_to_the_outer_waters": 12, "hydrogen_bonds_taken_from_them": 3, "ωB97M-V_charge_on_them_e": 1.0, "B3LYP-D4_bonds_to_the_centre_Å": {"H₂O": [2.056, 2.058, 2.064, 2.066, 2.076, 2.078]}, "ωB97M-V_chemical_potential_less_that_with_no_outer_waters_kJ_per_mol": -105.7}]}, {"species": "C₃H₄N₂", "spin": "singlet", "the_ligands'_movable_protons_are_on": {"ring N": 1}, "most_positive_proton": {"on": "N", "ωB97M-V_charge_e": 0.364, "B3LYP-D4_bond_length_Å": 1.018}, "ωB97M-V_most_negative_donor's_charge_e": -0.49, "ωB97M-V_levels_eV": {"highest filled": -8.855, "lowest empty": 1.302}, "ωB97M-V_dipole_D": 5.42, "ωB97M-V_SMD_solvation_energy_kJ_per_mol": -39.2, "CCSD_T1_diagnostic": 0.0121, "B3LYP-D4_zero_point_energy_kJ_per_mol": 186.9, "symmetry_number": 1, "searched": {"relaxations by the learned potential": 132, "constitutions ranked by DFT": 1, "forms that DFT began to relax": 1}, "its_clusters_with_outer_waters": [{"hydrogen_bonds_given_to_the_outer_waters": 1, "hydrogen_bonds_taken_from_them": 1, "ωB97M-V_charge_on_them_e": -0.06, "ωB97M-V_chemical_potential_less_that_with_no_outer_waters_kJ_per_mol": 12.3}, {"hydrogen_bonds_given_to_the_outer_waters": 1, "hydrogen_bonds_taken_from_them": 2, "ωB97M-V_charge_on_them_e": -0.07, "ωB97M-V_chemical_potential_less_that_with_no_outer_waters_kJ_per_mol": 14.3}, {"hydrogen_bonds_given_to_the_outer_waters": 1, "hydrogen_bonds_taken_from_them": 2, "ωB97M-V_charge_on_them_e": -0.08, "ωB97M-V_chemical_potential_less_that_with_no_outer_waters_kJ_per_mol": 11.4}]}, {"species": "[Ir(C₃H₄N₂)(H₂O)₅]³⁺", "spin": "singlet", "spins_tried": ["singlet"], "coordination_number": 6, "shape": "octahedral", "opposite_each_other": ["H₂O and H₂O", "H₂O and H₂O", "H₂O and ring N of C₃H₄N₂"], "bonds_to_the_centre": [{"donor": "ring N of C₃H₄N₂", "B3LYP-D4_lengths_Å": [2.016], "ωB97M-V_bond_orders": [0.55]}, {"donor": "H₂O", "B3LYP-D4_lengths_Å": [2.061, 2.062, 2.064, 2.066, 2.108], "ωB97M-V_bond_orders": [0.39, 0.39, 0.39, 0.39, 0.3]}], "ωB97M-V_charges_e": {"Ir": 1.36, "C₃H₄N₂": 0.37, "H₂O, on average": 0.25}, "the_ligands'_movable_protons_are_on": {"ring N": 1}, "most_positive_proton": {"on": "O", "ωB97M-V_charge_e": 0.457, "B3LYP-D4_bond_length_Å": 0.975}, "ωB97M-V_levels_eV": {"highest filled": -9.613, "lowest empty": 0.251}, "ωB97M-V_dipole_D": 6.22, "ωB97M-V_SMD_solvation_energy_kJ_per_mol": -1821.4, "CCSD_T1_diagnostic": 0.014, "B3LYP-D4_zero_point_energy_kJ_per_mol": 539.5, "symmetry_number": 4, "searched": {"relaxations by the learned potential": 176, "constitutions ranked by DFT": 3, "forms that DFT began to relax": 7}, "B3LYP-D4_harmonic_wavenumbers_cm⁻¹": "34 54 66 85 109 132 148 163 182 189 207 216 226 234 247 270 286 296 444 475 479 498 518 610 619 657 659 669 684 687 693 754 811 849 852 890 895 895 916 929 977 1083 1103 1144 1219 1289 1377 1466 1552 1592 1604 1610 1613 1629 1636 3282 3293 3299 3589 3681 3684 3687 3690 3698 3748 3752 3753 3754 3768", "B3LYP-D4_atoms_Å": "Ir 0.000 0.000 0.000; C 0.706 -0.632 4.086; C 1.132 -0.395 2.806; N 0.015 -0.329 1.989; C -1.061 -0.520 2.754; N -0.667 -0.706 4.024; H 1.252 -0.753 5.017; H 2.138 -0.271 2.415; H -2.095 -0.524 2.418; O 1.525 -1.372 -0.246; O -1.581 1.304 0.225; O 0.015 0.313 -2.084; O 1.392 1.506 0.235; O -1.347 -1.527 -0.321; H -1.295 -0.873 4.809; H 1.687 -1.579 -1.186; H 2.382 -1.075 0.112; H -1.859 1.707 -0.619; H -1.405 2.048 0.832; H 0.001 1.251 -2.348; H -0.737 -0.104 -2.543; H 1.150 2.173 0.904; H 1.573 2.001 -0.585; H -1.089 -2.377 0.084; H -2.246 -1.334 0.005", "its_clusters_with_outer_waters": [{"hydrogen_bonds_given_to_the_outer_waters": 10, "hydrogen_bonds_taken_from_them": 2, "ωB97M-V_charge_on_them_e": 0.86, "B3LYP-D4_bonds_to_the_centre_Å": {"ring N of C₃H₄N₂": [2.014], "H₂O": [2.067, 2.068, 2.07, 2.073, 2.11]}, "ωB97M-V_chemical_potential_less_that_with_no_outer_waters_kJ_per_mol": -86.0}], "the_first_cluster's_B3LYP-D4_atoms_Å": "Ir 0.000 0.000 0.000; C 0.905 -0.525 4.060; C 1.247 -0.228 2.766; N 0.114 -0.348 1.981; C -0.890 -0.711 2.777; N -0.439 -0.824 4.038; H 1.489 -0.545 4.976; H 2.206 0.061 2.349; H -1.916 -0.890 2.469; O 1.795 -1.003 -0.219; O -1.785 1.009 0.287; O -0.087 0.378 -2.074; O 1.075 1.741 0.290; O -1.020 -1.778 -0.307; H -1.007 -1.091 4.840; H 1.649 -1.976 -0.050; H 2.164 -0.901 -1.145; H -2.509 0.729 -0.344; H -1.657 1.987 0.164; H -0.244 1.334 -2.321; H -0.796 -0.160 -2.516; H 0.490 2.535 0.202; H 1.828 1.857 -0.384; H -0.447 -2.544 -0.011; H -1.920 -1.852 0.135; O 3.590 -2.099 -4.517; H 3.168 -2.973 -4.537; H 3.532 -1.780 -5.432; O 3.016 2.021 -1.419; H 2.751 2.718 -2.059; H 3.001 1.184 -1.936; O 2.073 3.950 -3.220; H 2.442 3.904 -4.117; H 2.188 4.875 -2.947; O -0.424 2.944 -2.753; H 0.446 3.339 -3.012; H -1.032 3.119 -3.487; O -3.712 0.116 -1.304; H -3.272 -0.331 -2.063; H -4.394 0.698 -1.672; O -0.926 3.484 -0.169; H -0.844 3.502 -1.155; H -1.186 4.369 0.125; O -1.998 -1.296 -2.896; H -1.716 -1.896 -2.177; H -2.020 -1.821 -3.710; O 1.468 -5.721 -1.011; H 2.109 -5.598 -1.730; H 0.693 -6.116 -1.441; O 2.526 -0.401 -2.666; H 2.870 -1.015 -3.361; H 1.595 -0.193 -2.880; O -3.517 -1.958 0.507; H -3.832 -1.209 -0.047; H -3.782 -1.740 1.413; O 0.902 -3.427 0.369; H 1.030 -3.621 1.331; H 1.105 -4.255 -0.131; O 1.296 -3.825 3.036; H 1.567 -2.966 3.400; H 0.477 -4.041 3.509"}], "notes_on_the_results": {"doubts": ["[Ir(C₃H₄N₂)(H₂O)₅]³⁺: In a cluster with outer waters: It has an imaginary wavenumber of 135i cm⁻¹, which was counted as real, so it may not be a minimum."]}, "run_times": ["a search by a learned potential (OrbMol-v2, with a cheap continuum), with single points by B3LYP-D4 in C-PCM water in PySCF, 3 runs (3 to 19 atoms): 18 to 113 s each on 8 vCPUs (AMD EPYC, Intel Xeon).", "relaxation of the likeliest forms by B3LYP-D4 in C-PCM water, in PySCF, 2 runs (19 to 25 atoms): 425 to 1,018 s each on 8 vCPUs (AMD EPYC).", "a search by a learned potential (OrbMol-v2, with a cheap continuum), with single points and forces by B3LYP-D4 in C-PCM water in PySCF, 2 runs (19 to 25 atoms): 163 to 439 s each on 8 vCPUs (AMD EPYC).", "relaxation of the likeliest forms by B3LYP-D4 in C-PCM water, in PySCF, 2 runs (3 to 9 atoms): 17 to 33 s each on 4 vCPUs (AMD EPYC).", "vibrations by B3LYP-D4 in C-PCM water, in PySCF, 2 runs (3 to 9 atoms): 5 to 77 s each on 4 vCPUs (AMD EPYC).", "def2-TZVPD single points in PySCF, in four functionals in SMD water, and in ωB97M-V also in C-PCM and a vacuum, 10 runs (3 to 25 atoms): 11 to 1,051 s each on 4 vCPUs (AMD EPYC, Intel Xeon).", "vibrations by B3LYP-D4 in C-PCM water, in PySCF, 2 runs (19 to 25 atoms): 270 to 699 s each on 16 vCPUs (AMD EPYC, Intel Xeon).", "a search of outer waters by a learned potential (OrbMol-v2, with a cheap continuum), 7 runs (45 to 61 atoms): 487 to 1,206 s each on 32 vCPUs (AMD EPYC, Intel Xeon).", "relaxation with outer waters by B3LYP-D4 in C-PCM water, in PySCF, 7 runs (45 to 61 atoms): 362 to 1,117 s each on 16 vCPUs (AMD EPYC, Intel Xeon).", "vibrations with outer waters by B3LYP-D4 in C-PCM water, in PySCF, 12 runs (45 to 61 atoms): 1,220 to 3,547 s each on 32 vCPUs (AMD EPYC, Intel Xeon).", "def2-TZVPD single points in PySCF, in three functionals in SMD water, 6 runs (45 to 55 atoms): 519 to 1,397 s each on 16 vCPUs (AMD EPYC, Intel Xeon).", "def2-TZVPD single points in PySCF, in three functionals in SMD water (61 atoms): 2,716 s on 32 vCPUs (AMD EPYC)."]}